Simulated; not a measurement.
{"material": "amorphous Zr₅₉Ta₃₆W₅", "family": "amorphous metals", "design": {"base": "Zr", "second": "W", "second_percent": 5, "third": "Ta", "third_percent": 36, "fourth": null, "fourth_percent": 0}, "nominal_atomic_percent": {"Ta": 36.0, "W": 5.0, "Zr": 59.0}, "method": "One cell of this glass, which learned potentials quenched from the melt and DFT then relaxed. One cell's values scatter about the glass's. So fast a quench leaves more disorder than a real glass has, and the composition may really crystallise or unmix. VASP then calculated the cells in r²SCAN at one k-point, without spin. A cell counts as relaxed if no force is over 0.15 eV/Å. For the moduli, our DFT code relaxed the atoms of this cell further, to a tolerance of 0.01 eV/Å, in r²SCAN at one k-point, at VASP's volume and with spin treated as in VASP. No atom moved by more than 0.06 Å. Our DFT code then relaxed the atoms again under each of six strains, at ±1%. A cell gives no moduli if an atom then moves by over 0.15 Å. One k-point is coarse for a metal, so a finer mesh could move the moduli either way. The moduli are Voigt's averages, an upper bound. Neighbours are counted within the mean of their solid-angle shells, and their means are over the atoms. The mean bond length averages each kind of bond's median. The formation energy is from the elements' crystals and molecules, whose runs had their own cutoff and k-meshes, with no correction.", "check_against_measurements": {"summary": "Against measurements on amorphous metals, this method's mean error, and its root-mean-square error in a change, were: density 3% high and 9% (31 cases); Young's modulus 9% low and 17% (58 cases, and 2 with no value). Over amorphous materials of all sorts, they were 1% high and 2% for 50 bond lengths, and 1% high and 13% for 53 coordination numbers. No formation energy or thermal conductivity was compared. Magnetisations were compared almost only for alloys rich in Fe, Co and Ni. The spins start parallel, so a dilute alloy can keep a moment here and really be no ferromagnet, as Co₄₅Y₅₅ did, with 0.12 T. Moduli for which DFT relaxed the atoms under strain, as here, weren't compared with measurements. In those that were, a learned potential proposed how the atoms shift, which relaxes them less fully, and so gives stiffer values. So this record's method is probably further below measured moduli, on average, than that comparison shows.", "properties": {"density": {"bar": "missed, with an error in a change of 9%, against a bar of 5.5% and 80% for predicting no change", "least_change_taken_as_resolved": "10%"}, "Young's modulus": {"bar": "unchecked", "least_change_taken_as_resolved": "22%"}}}, "atoms_in_the_cell": {"Ta": 36, "W": 5, "Zr": 59}, "density_g_per_cm3": 10.041, "youngs_modulus_gpa": 61.903, "mean_coordination": 12.42, "mean_bond_length_angstrom": 3.133, "formation_energy_ev_per_atom": 0.175, "bulk_modulus_gpa": 115.808, "shear_modulus_gpa": 21.937, "failures": [], "structure_from_the_learned_potential": {"cubic_cell_side_angstrom": 12.877, "positions_angstrom": {"Ta": [[11.574, 0.416, 1.403], [12.156, 4.425, 7.597], [2.071, 12.321, 6.292], [12.873, 12.866, 4.074], [8.819, 8.416, 4.816], [12.417, 12.386, 7.867], [5.537, 9.09, 7.305], [4.709, 8.779, 0.197], [1.202, 10.103, 8.173], [12.209, 10.537, 10.17], [0.429, 11.78, 12.512], [0.434, 4.713, 10.115], [6.36, 6.784, 12.018], [7.703, 2.182, 2.022], [1.841, 4.611, 5.991], [3.768, 8.429, 3.018], [6.602, 11.693, 8.44], [2.872, 10.732, 1.092], [3.876, 11.084, 8.228], [10.609, 11.015, 0.111], [4.572, 4.59, 11.437], [2.078, 7.946, 0.684], [3.806, 6.834, 6.161], [2.719, 2.618, 10.802], [0.296, 2.623, 2.563], [5.937, 8.618, 4.702], [5.175, 5.861, 3.882], [5.502, 10.463, 2.291], [10.06, 3.558, 5.87], [1.545, 0.272, 1.81], [11.977, 5.889, 12.115], [0.113, 2.19, 9.232], [2.916, 9.447, 6.002], [2.955, 2.718, 0.959], [8.245, 6.723, 9.99], [0.193, 10.353, 5.444]], "W": [[7.844, 10.245, 3.275], [3.707, 7.166, 11.144], [2.425, 11.196, 3.778], [2.986, 0.329, 12.382], [3.291, 8.258, 8.618]], "Zr": [[10.709, 3.838, 1.183], [1.466, 7.579, 4.145], [7.903, 11.0, 6.006], [7.743, 1.437, 9.843], [9.547, 11.684, 8.612], [11.203, 0.291, 10.865], [1.562, 12.733, 9.852], [10.002, 8.62, 1.847], [6.922, 7.544, 2.239], [9.158, 1.727, 12.589], [4.29, 5.884, 1.125], [2.687, 10.098, 11.007], [10.122, 6.424, 6.542], [5.676, 1.973, 12.501], [0.959, 7.661, 10.227], [10.503, 12.737, 5.937], [4.652, 0.366, 9.94], [4.749, 3.996, 6.15], [11.556, 8.063, 4.398], [12.307, 4.87, 4.497], [4.557, 0.287, 2.127], [2.592, 2.177, 7.725], [9.29, 6.374, 12.742], [8.289, 8.645, 7.96], [8.157, 11.776, 11.147], [10.402, 1.87, 8.255], [7.918, 1.43, 6.81], [7.558, 4.174, 11.126], [9.477, 5.746, 3.43], [7.033, 6.311, 6.086], [1.79, 5.107, 12.592], [10.384, 11.168, 3.555], [5.388, 11.596, 12.373], [0.105, 10.256, 2.306], [5.637, 6.356, 8.928], [9.695, 9.054, 10.858], [11.049, 6.764, 9.441], [0.675, 7.233, 7.065], [4.999, 0.887, 6.655], [7.596, 9.465, 0.095], [10.244, 1.803, 3.596], [5.859, 9.296, 10.208], [7.495, 3.647, 4.557], [7.181, 0.427, 4.093], [2.863, 5.253, 8.752], [12.772, 2.103, 5.997], [2.588, 1.704, 4.371], [8.109, 12.297, 1.38], [12.49, 6.406, 1.914], [10.64, 3.75, 10.67], [0.284, 2.187, 12.377], [2.393, 4.871, 3.13], [11.084, 9.51, 7.321], [7.091, 4.644, 1.285], [8.404, 4.316, 8.127], [5.035, 2.996, 3.056], [4.914, 11.362, 5.094], [5.42, 3.141, 8.98], [12.357, 8.792, 12.548]]}}, "structure_relaxed_by_dft": {"cubic_cell_side_angstrom": 12.845, "positions_angstrom": {"Ta": [[11.522, 0.493, 1.434], [12.061, 4.541, 7.571], [2.108, 12.298, 6.207], [12.842, 0.049, 4.08], [8.46, 8.215, 4.897], [12.468, 12.31, 7.74], [5.519, 9.063, 7.243], [4.647, 8.749, 0.123], [1.23, 10.089, 8.145], [12.299, 10.475, 10.141], [0.408, 11.815, 12.484], [0.366, 4.874, 10.06], [6.345, 6.759, 11.932], [7.906, 2.232, 2.052], [1.74, 4.641, 6.009], [3.717, 8.324, 2.969], [6.577, 11.723, 8.326], [2.773, 10.6, 1.157], [3.863, 11.099, 8.176], [10.558, 11.022, 0.129], [4.54, 4.49, 11.412], [2.102, 7.798, 0.638], [3.684, 6.819, 6.111], [2.751, 2.633, 10.78], [0.334, 2.652, 2.587], [5.762, 8.589, 4.659], [5.208, 5.815, 3.902], [5.464, 10.377, 2.277], [10.081, 3.519, 5.881], [1.54, 0.29, 1.819], [11.829, 6.028, 12.084], [0.334, 2.411, 9.093], [2.913, 9.444, 5.911], [3.037, 2.69, 1.017], [8.41, 6.448, 10.04], [0.209, 10.312, 5.402]], "W": [[7.885, 10.162, 3.14], [3.651, 7.07, 11.065], [2.45, 11.22, 3.754], [2.956, 0.353, 12.372], [3.283, 8.239, 8.559]], "Zr": [[10.66, 3.809, 1.26], [1.3, 7.712, 3.99], [8.024, 10.787, 6.026], [7.765, 1.364, 9.786], [9.517, 11.572, 8.708], [11.218, 0.239, 10.841], [1.489, 12.781, 9.836], [10.009, 8.629, 1.732], [6.793, 7.481, 2.095], [9.189, 1.719, 12.456], [4.235, 5.821, 1.071], [2.638, 10.122, 10.998], [10.07, 6.439, 6.461], [5.742, 1.896, 12.513], [0.973, 7.667, 10.216], [10.55, 12.665, 6.008], [4.633, 0.336, 9.928], [4.667, 4.049, 6.193], [11.227, 8.337, 4.365], [12.252, 4.996, 4.456], [4.589, 0.226, 2.199], [2.764, 2.021, 7.626], [9.161, 6.24, 0.028], [8.208, 8.556, 8.205], [8.06, 11.617, 11.094], [10.548, 1.835, 8.344], [8.074, 1.371, 6.789], [7.57, 4.05, 11.192], [9.355, 5.797, 3.345], [6.905, 6.273, 6.265], [1.69, 5.003, 12.598], [10.272, 11.326, 3.506], [5.289, 11.552, 12.363], [12.804, 10.374, 2.313], [5.586, 6.343, 8.966], [9.812, 8.953, 11.015], [11.083, 6.9, 9.331], [0.652, 7.32, 6.954], [5.168, 0.976, 6.494], [7.557, 9.429, 0.03], [10.302, 1.8, 3.714], [5.764, 9.319, 10.156], [7.529, 3.698, 4.579], [7.33, 0.264, 4.068], [2.816, 5.16, 8.72], [0.014, 2.135, 5.98], [2.653, 1.688, 4.318], [8.028, 12.296, 1.297], [12.305, 6.403, 1.933], [10.621, 3.849, 10.619], [0.305, 2.164, 12.338], [2.355, 4.927, 3.153], [11.001, 9.534, 7.303], [6.875, 4.576, 1.302], [8.456, 4.21, 8.1], [5.174, 2.865, 3.168], [4.961, 11.398, 5.113], [5.476, 3.088, 8.925], [12.507, 8.843, 12.603]]}}, "run_times": ["tight r²SCAN relaxation in our DFT code, 5 runs (100 atoms): 47 to 161 s each on 16 vCPUs (AMD EPYC).", "r²SCAN relaxations in our DFT code at a strain of each sign, 25 runs (100 atoms): 74 to 199 s each on 16 vCPUs (AMD EPYC, Intel Xeon)."]}